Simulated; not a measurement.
{"formula": "Na2LiIrO4", "space_group": "P2/m", "property": "Bader charges", "method": {"name": "r²SCAN, with Bader's analysis of the density", "program": "our DFT code", "known_error": "In our tests on over 100 crystals, our DFT code's and VASP's mean charges of an element differed by 0.01 e in the median, and by about 0.3 e at most, in perchlorates, where our DFT code's match a calculation with all the electrons."}, "notes": ["A Bader charge is not an oxidation state: in a salt it's usually smaller, and in an alloy it also counts how the atoms share the space.", "Our own script averages the atoms' charges, and gives any maximum of the density on a bond between two like atoms of a non-metal or metalloid to those atoms.", "The values leave out spin–orbit coupling.", "The remaining notes are on the crystal's structure and ground state.", "With spin–orbit coupling a gap in r²SCAN is usually too narrow, so it needn't be nearer the real one than the gap without.", "The magnetic orders were compared without spin–orbit coupling, which is strong on Ir, and can change which is lowest.", "r²SCAN can choose the wrong magnetic order, or give one to a crystal that really has none."], "caution": "The crystal's structure or ground state is in some doubt; see the notes after the results.", "values": {"mean_charges_e": {"Na": 0.87, "Li": 0.9, "Ir": 1.93, "O": -1.14}, "mean_basin_volumes_Å3": {"Na": 7.6, "Li": 3.0, "Ir": 11.9, "O": 13.6}}, "structure": {"cell": {"a": 5.176, "b": 3.139, "c": 5.478, "beta": 108.05}, "sites": [["Na", "1a", 0, 0, 0], ["Na", "1e", 0.5, 0.5, 0], ["Li", "1f", 0, 0.5, 0.5], ["Ir", "1g", 0.5, 0, 0.5], ["O", "2m", 0.2659, 0, 0.7076], ["O", "2n", 0.2815, 0.5, 0.301]], "relaxed_in": "r²SCAN", "starting_structure": "a calculated one from the Alexandria database"}, "ground_state": {"method": "r²SCAN", "program": "our DFT code", "energy_above_hull_meV_per_atom": 0, "magnetic_order": "antiferromagnetic"}, "notes_on_the_results": {"notes": ["The remaining notes are on the crystal's structure and ground state.", "Without a U, the gap in r²SCAN of a compound with moments on an open d shell can be several times too narrow.", "By the formula's charges, its Ir has four 5d electrons, and in an octahedron spin–orbit coupling usually leaves such an ion with no moment (J = 0). So the real crystal may well have no moments on Ir, and no order of them. In our tests K₂OsBr₆ and Ba₂YIrO₆ kept their moments even with the coupling, though both are really non-magnetic (Warzanowski et al., doi:10.1103/PhysRevB.108.125120, 2023; and Hammerath et al., arXiv:1707.06027, 2017)."]}, "run_times": {"this_property": ["Our DFT code, r²SCAN single point with Bader charges (16 atoms, 216 k-points, spin-polarised): 7 s on 16 vCPUs (AMD EPYC)."]}}